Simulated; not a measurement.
{"title": "Te in place of Ge, by its depth in Cl-covered Ge(001)-2×1", "sort": "surface segregation", "process": "epitaxy on Ge from the vapour, or its doping, pretreatment or contamination", "equation": "Te (deep) + Ge (shallow) → Te (shallow) + Ge (deep)", "surface": "Cl-covered Ge(001)-2×1: rows of dimers, four to a cell. Each dangling bond bears Cl.", "series": [{"series": "surface segregation, as the dopant changes (crystal: Ge; face: (001)-2×1; cover: Cl; in a cell of four dimers)", "what_changes": "the dopant", "here": "Te"}, {"series": "surface segregation, as the crystal changes (dopant: Te; face: (001)-2×1; cover: Cl)", "what_changes": "the crystal", "here": "Ge, in a cell of four dimers"}, {"series": "surface segregation, as the cover changes (dopant: Te; crystal: Ge; face: (001)-2×1; in a cell of four dimers)", "what_changes": "the cover", "here": "Cl"}, {"series": "surface segregation, as the face changes (dopant: Te; crystal: Ge; cover: Cl)", "what_changes": "the face", "here": "(001)-2×1, in a cell of four dimers"}], "method": {"slab": "The slab has 14 atomic layers, and was built at the bulk's r²SCAN+rVV10 lattice constants. Its lowest two layers are held, as is the underside's ending of H. The top's reconstruction and cover were chosen, and weren't tested against others. The dopant was relaxed from the lattice's sites, and from those with four neighbours in the lattice also with one bond stretched. No other form, such as an interstitial, was searched for. For this record DFT relaxed all but the 32 held atoms of the slab's 136 (Ge₁₁₁H₁₆TeCl₈), in a periodic cell of 11.31 by 11.31 Å at 90° (1.28 nm²) that is 35 Å high.", "dft": "Plane-wave PAW DFT in our DFT code, with a cutoff of 510 eV (around which the plane waves fade out), a 2×2 mesh of k-points shifted from Γ by 0.5 and 0.5 of a step, Gaussian smearing of 0.02 eV and a dipole correction. Each gas is one molecule in a box, at the same cutoff. Structures were converged on r²SCAN+rVV10's own forces, to 0.03 eV/Å unless a doubt says otherwise, by our optimiser, in which a learned potential only chooses the next point. Each energy is then a single point with a search for lower electronic states, magnetic ones included. The values in HSE06-D3(BJ), rev-vdW-DF2 and RPBE are such single points on r²SCAN+rVV10's structures, and not those methods' own minima or saddles. RPBE has no dispersion term, so can put a state that dispersion binds, as it does a large adsorbed molecule, far too high.", "search": "Each slab was relaxed by DFT from the built lattice, with no search for rebuilt forms, so a lower form may exist."}, "known_errors": ["This sort of step missed our check against measurements. Against 6 measured segregation enthalpies on Si(001) and Ge(001), r²SCAN+rVV10 was off by 0.29 eV on average (53% of their mean size), and too low in 4. On the same structures the error was 0.30 eV (53%) in HSE06-D3(BJ), 0.26 eV (47%) in rev-vdW-DF2, 0.28 eV (51%) in RPBE. Of 9 differences over 0.3 eV between those cases, r²SCAN+rVV10 had the right sign in 8, and was off by 0.39 eV (72%) on average. The references are all one laboratory's, from growth that may not have reached equilibrium, and no compound was checked.", "On our structures, mostly of non-metals, VASP's single points repeated 133 of r²SCAN+rVV10's barriers to 0.008 eV on average (1% of their mean size), and 159 reaction energies to 0.012 eV (1%). A finer k-mesh moved such values by under 0.01 eV on average (under 1%), and by 0.17 eV at most.", "Segregation energies can depend more on the k-mesh than that average, where the dopant gives a carrier. A dopant can also give its carrier to the surface's own states, and its energy then needn't have levelled off by the deep reference's layer.", "Energies are electronic ones, extrapolated to no smearing, with no zero-point, thermal or entropy terms and no spin–orbit coupling. They hold for this slab and coverage, and the slab's size wasn't varied for this case."], "doubts": ["Some of these results are doubtful; see the notes after them."], "values": [{"quantity": "segregation energy to the top atomic layer"}, {"quantity": "segregation energy to the second atomic layer", "definition": "As for the value before, at this site.", "eV": {"r²SCAN+rVV10": -1.25, "HSE06-D3(BJ)": -1.38, "rev-vdW-DF2": -1.14, "RPBE": -0.95}, "agreement": "The slab's 3 methods with dispersion agree on the sign, and span 0.24 eV, or 19% of r²SCAN+rVV10's value. RPBE, without dispersion, has the same sign as r²SCAN+rVV10."}, {"quantity": "segregation energy to the third atomic layer (between the dimer rows)", "definition": "As for the value before, at this site.", "eV": {"r²SCAN+rVV10": -0.27, "HSE06-D3(BJ)": -0.34, "rev-vdW-DF2": -0.23, "RPBE": -0.23}, "agreement": "The slab's 3 methods with dispersion agree on the sign, and span 0.11 eV, or 41% of r²SCAN+rVV10's value. RPBE, without dispersion, has the same sign as r²SCAN+rVV10."}, {"quantity": "segregation energy to the third atomic layer (under a dimer row)", "definition": "As for the value before, at this site.", "eV": {"r²SCAN+rVV10": -1.02, "HSE06-D3(BJ)": -1.19, "rev-vdW-DF2": -0.95, "RPBE": -0.85}, "agreement": "The slab's 3 methods with dispersion agree on the sign, and span 0.24 eV, or 24% of r²SCAN+rVV10's value. RPBE, without dispersion, has the same sign as r²SCAN+rVV10."}, {"quantity": "segregation energy to the fourth atomic layer (between the dimer rows)", "definition": "As for the value before, at this site.", "eV": {"r²SCAN+rVV10": -0.25, "HSE06-D3(BJ)": -0.21, "rev-vdW-DF2": -0.27, "RPBE": -0.3}, "agreement": "The slab's 3 methods with dispersion agree on the sign, and span 0.06 eV, or 24% of r²SCAN+rVV10's value. RPBE, without dispersion, has the same sign as r²SCAN+rVV10."}, {"quantity": "segregation energy to the fourth atomic layer (under a dimer row)", "definition": "As for the value before, at this site.", "eV": {"r²SCAN+rVV10": 0.01, "HSE06-D3(BJ)": 0.02, "rev-vdW-DF2": -0.04, "RPBE": -0.03}, "agreement": "The slab's 3 methods with dispersion lie on both sides of zero, and span 0.06 eV."}, {"quantity": "segregation energy to the sixth atomic layer", "definition": "As for the value before, at this site.", "eV": {"r²SCAN+rVV10": -0.04, "HSE06-D3(BJ)": -0.03, "rev-vdW-DF2": -0.07, "RPBE": -0.07}, "agreement": "The slab's 3 methods with dispersion agree on the sign, and span 0.04 eV. RPBE, without dispersion, has the same sign as r²SCAN+rVV10."}, {"quantity": "segregation energy to the top atomic layer, with that site's Cl gone to the gas as ½ Cl₂"}], "notes": ["HSE06-D3(BJ)'s values are less sure, since the program warned of the state “Te in the fourth atomic layer (under a dimer row)”, the state “Te in the sixth atomic layer” and the state “Te in the ninth atomic layer” (gap may close).", "In HSE06-D3(BJ) the total moment of the state “Te in the top atomic layer, without that site's Cl” doesn't fit the number of electrons, since levels are partly filled over the k-points. A state with a gap may lie lower in that method."], "states": {"about": "All of these are r²SCAN+rVV10's, unless a key names another method. An atom's number is its place in the cell, and a bonded neighbour is any atom within about 1.3 times the sum of the covalent radii, which at a saddle can be a mere contact. Bader's charges are left out where their basins were doubtful, and on a slab with covalent bonds between like atoms, where their signs can mislead. Löwdin's are on another scale, and are too positive by the electrons that their orbitals miss, as their mean shows. A slab's gap and edges are those of the whole thin slab at its k-points, surface states and underside included, so they aren't the material's own. Those points omit Γ, so they can overstate even the slab's gap, and serve only to compare states. Where a molecule has no bound empty level, its LUMO is a state of its box. The dipole is the whole cell's, and is positive where its positive end is on top.", "each": [{"state": "Te in the top atomic layer", "formula": "Ge₁₁₁H₁₆TeCl₈", "forms_relaxed_by_dft": 1, "bonded_neighbours_Å": {"Te6": "Ge12 2.68, Ge13 2.68, Ge8 2.69, Cl135 2.82"}, "loewdin_charges_e": {"Te6": 0.47, "mean of all atoms": 0.03}, "gap_eV": {"r²SCAN+rVV10": 0.95, "HSE06-D3(BJ)": 1.32}, "band_edges_from_the_vacuum_eV": {"r²SCAN+rVV10": {"highest_filled": -6.17, "lowest_empty": -5.22}, "HSE06-D3(BJ)": {"highest_filled": -6.4, "lowest_empty": -5.08}}, "dipole_e_Å": -1.03, "positions_Å": "Te6 6.18 6.17 25.57; Ge8 8.06 8.06 25.14; Ge12 7.17 4.33 23.91; Ge13 4.33 7.17 23.91; Cl135 4.18 4.19 25.63"}, {"state": "Te in the second atomic layer", "formula": "Ge₁₁₁H₁₆TeCl₈", "forms_relaxed_by_dft": 2, "bonded_neighbours_Å": {"Te12": "Ge22 2.67, Ge20 2.67, Ge4 2.68"}, "loewdin_charges_e": {"Te12": 0.29, "mean of all atoms": 0.03}, "gap_eV": {"r²SCAN+rVV10": 0.96, "HSE06-D3(BJ)": 1.32}, "band_edges_from_the_vacuum_eV": {"r²SCAN+rVV10": {"highest_filled": -6.25, "lowest_empty": -5.29}, "HSE06-D3(BJ)": {"highest_filled": -6.48, "lowest_empty": -5.16}}, "dipole_e_Å": -1.11, "positions_Å": "Ge4 9.16 3.33 25.21; Te12 7.00 4.37 24.01; Ge20 5.58 2.70 22.49; Ge22 8.56 5.75 22.34"}, {"state": "Te in the third atomic layer (between the dimer rows)", "formula": "Ge₁₁₁H₁₆TeCl₈", "forms_relaxed_by_dft": 2, "bonded_neighbours_Å": {"Te20": "Ge9 2.66, Ge26 2.67, Ge27 2.67, Ge12 2.96"}, "loewdin_charges_e": {"Te20": 0.36, "mean of all atoms": 0.03}, "gap_eV": {"r²SCAN+rVV10": 0.53, "HSE06-D3(BJ)": 0.74}, "band_edges_from_the_vacuum_eV": {"r²SCAN+rVV10": {"highest_filled": -5.8, "lowest_empty": -5.27}, "HSE06-D3(BJ)": {"highest_filled": -5.92, "lowest_empty": -5.18}}, "dipole_e_Å": -1.08, "positions_Å": "Ge9 4.09 1.26 23.94; Ge12 7.15 4.33 24.66; Te20 5.69 2.86 22.54; Ge26 7.19 1.27 21.01; Ge27 4.10 4.36 21.00"}, {"state": "Te in the third atomic layer (under a dimer row)", "formula": "Ge₁₁₁H₁₆TeCl₈", "forms_relaxed_by_dft": 2, "bonded_neighbours_Å": {"Te22": "Ge28 2.65, Ge30 2.65, Ge14 2.67"}, "loewdin_charges_e": {"Te22": 0.25, "mean of all atoms": 0.03}, "gap_eV": {"r²SCAN+rVV10": 1.05, "HSE06-D3(BJ)": 1.41}, "band_edges_from_the_vacuum_eV": {"r²SCAN+rVV10": {"highest_filled": -6.4, "lowest_empty": -5.35}, "HSE06-D3(BJ)": {"highest_filled": -6.65, "lowest_empty": -5.24}}, "dipole_e_Å": -1.2, "positions_Å": "Ge14 9.88 7.05 24.04; Te22 8.35 5.52 22.48; Ge28 10.01 4.16 20.92; Ge30 6.99 7.18 20.92"}, {"state": "Te in the fourth atomic layer (between the dimer rows)", "formula": "Ge₁₁₁H₁₆TeCl₈", "forms_relaxed_by_dft": 2, "bonded_neighbours_Å": {"Te27": "Ge20 2.75, Ge38 2.75, Ge21 2.75, Ge35 2.75"}, "loewdin_charges_e": {"Te27": 0.32, "mean of all atoms": 0.03}, "gap_eV": {"r²SCAN+rVV10": 0.3, "HSE06-D3(BJ)": 0.38}, "band_edges_from_the_vacuum_eV": {"r²SCAN+rVV10": {"highest_filled": -5.4, "lowest_empty": -5.11}, "HSE06-D3(BJ)": {"highest_filled": -5.36, "lowest_empty": -4.98}}, "dipole_e_Å": -0.96, "positions_Å": "Ge20 5.78 2.71 22.90; Ge21 2.70 5.78 22.91; Te27 4.24 4.25 21.23; Ge35 2.70 2.70 19.55; Ge38 5.78 5.78 19.55"}, {"state": "Te in the fourth atomic layer (under a dimer row)", "formula": "Ge₁₁₁H₁₆TeCl₈", "forms_relaxed_by_dft": 2, "bonded_neighbours_Å": {"Te30": "Ge22 2.70, Ge24 2.70, Ge40 2.72, Ge38 2.72"}, "loewdin_charges_e": {"Te30": 0.36, "mean of all atoms": 0.03}, "gap_eV": {"r²SCAN+rVV10": 0.08, "HSE06-D3(BJ)": 0.14}, "band_edges_from_the_vacuum_eV": {"HSE06-D3(BJ)": {"highest_filled": -5.2, "lowest_empty": -5.06}}, "dipole_e_Å": -0.94, "positions_Å": "Ge22 8.64 5.50 22.60; Ge24 5.50 8.64 22.60; Te30 7.07 7.07 21.07; Ge38 5.44 5.44 19.62; Ge40 8.70 8.70 19.62"}, {"state": "Te in the sixth atomic layer", "formula": "Ge₁₁₁H₁₆TeCl₈", "forms_relaxed_by_dft": 2, "bonded_neighbours_Å": {"Te44": "Ge52 2.71, Ge36 2.73, Ge38 2.73, Ge54 2.75"}, "loewdin_charges_e": {"Te44": 0.33, "mean of all atoms": 0.03}, "gap_eV": {"r²SCAN+rVV10": 0.15, "HSE06-D3(BJ)": 0.23}, "band_edges_from_the_vacuum_eV": {"r²SCAN+rVV10": {"highest_filled": -5.36, "lowest_empty": -5.21}, "HSE06-D3(BJ)": {"highest_filled": -5.3, "lowest_empty": -5.08}}, "dipole_e_Å": -1.02, "positions_Å": "Ge36 8.56 2.57 19.94; Ge38 5.40 5.74 19.95; Te44 7.03 4.21 18.37; Ge52 5.49 2.66 16.77; Ge54 8.62 5.79 16.79"}, {"state": "Te in the ninth atomic layer", "formula": "Ge₁₁₁H₁₆TeCl₈", "forms_relaxed_by_dft": 2, "bonded_neighbours_Å": {"Te70": "Ge59 2.72, Ge77 2.73, Ge76 2.73, Ge62 2.76"}, "loewdin_charges_e": {"Te70": 0.33, "mean of all atoms": 0.03}, "gap_eV": {"r²SCAN+rVV10": 0.15, "HSE06-D3(BJ)": 0.23}, "band_edges_from_the_vacuum_eV": {"r²SCAN+rVV10": {"highest_filled": -5.44, "lowest_empty": -5.3}, "HSE06-D3(BJ)": {"highest_filled": -5.38, "lowest_empty": -5.15}}, "dipole_e_Å": -1.12, "positions_Å": "Ge59 4.12 4.12 15.64; Ge62 7.26 7.26 15.74; Te70 5.70 5.70 14.10; Ge76 7.23 4.08 12.53; Ge77 4.08 7.23 12.53"}, {"state": "Te in the top atomic layer, without that site's Cl", "formula": "Ge₁₁₁H₁₆TeCl₇", "forms_relaxed_by_dft": 1, "bonded_neighbours_Å": {"Te6": "Ge8 2.70, Ge13 2.71, Ge12 2.71"}, "loewdin_charges_e": {"Te6": 0.28, "mean of all atoms": 0.03}, "gap_eV": {"r²SCAN+rVV10": 0.0, "HSE06-D3(BJ)": 0.0}, "dipole_e_Å": -0.75, "positions_Å": "Te6 6.19 6.19 25.70; Ge8 8.07 8.07 25.20; Ge12 7.15 4.34 23.96; Ge13 4.34 7.15 23.96"}, {"state": "Cl₂ in the gas", "formula": "Cl₂", "bonded_neighbours_Å": {"Cl1": "Cl2 1.99"}, "loewdin_charges_e": {"Cl1": 0.05, "mean of all atoms": 0.05}, "homo_lumo_gap_eV": {"r²SCAN+rVV10": 3.47, "HSE06-D3(BJ)": 4.75}}]}, "notes_on_the_results": {"doubts": ["The slab is bonded otherwise in the state “Te in the third atomic layer (under a dimer row)” than in “Te in the ninth atomic layer” (Ge12–Te22 parted), so the energy between them includes that rebuilding."]}, "run_times": ["r²SCAN+rVV10 relaxation in our DFT code, with the learned potential PET-MAD choosing the steps, 15 runs (136 atoms): 166 to 946 s each on 16 vCPUs (AMD EPYC, Intel Xeon).", "r²SCAN+rVV10 single point in our DFT code, with a search for lower electronic states, 15 runs (136 atoms): 319 to 1,158 s each on 16 vCPUs (AMD EPYC, AMD EPYC 9755, Intel Xeon, Intel Xeon 6975P-C).", "r²SCAN+rVV10 relaxation in our DFT code, with the learned potential PET-MAD choosing the steps (135 atoms): 721 s on 32 vCPUs (AMD EPYC).", "r²SCAN+rVV10 single point in our DFT code, with a search for lower electronic states (135 atoms): 231 s on 32 vCPUs (AMD EPYC).", "r²SCAN+rVV10 relaxation of a molecule in our DFT code, with the learned potential PET-MAD choosing the steps (2 atoms): 25 s on 8 vCPUs (AMD EPYC).", "r²SCAN+rVV10 single point of a molecule in our DFT code, with a search for lower electronic states (2 atoms): 19 s on 8 vCPUs (AMD EPYC).", "rev-vdW-DF2 single point in our DFT code, with a search for lower electronic states, 8 runs (136 atoms): 410 to 627 s each on 16 vCPUs (AMD EPYC 9755, Intel Xeon, Intel Xeon 6975P-C).", "RPBE single point in our DFT code, with a search for lower electronic states, 8 runs (136 atoms): 344 to 469 s each on 16 vCPUs (AMD EPYC 9755, Intel Xeon 6975P-C).", "HSE06-D3(BJ) single point in our DFT code, with a search for lower electronic states, 9 runs (135 to 136 atoms): 38 to 56 s each on one H100.", "rev-vdW-DF2 single point in our DFT code, with a search for lower electronic states (135 atoms): 294 s on 32 vCPUs (Intel Xeon).", "RPBE single point in our DFT code, with a search for lower electronic states (135 atoms): 224 s on 32 vCPUs (Intel Xeon).", "rev-vdW-DF2 single point of a molecule in our DFT code, with a search for lower electronic states (2 atoms): 15 s on 8 vCPUs (Intel Xeon).", "RPBE single point of a molecule in our DFT code, with a search for lower electronic states (2 atoms): 8 s on 8 vCPUs (Intel Xeon).", "HSE06-D3(BJ) single point of a molecule in our DFT code, with a search for lower electronic states (2 atoms): 13 s on 8 vCPUs (Intel Xeon).", "ωB97M-V single point of a molecule in our DFT code, with a search for lower electronic states (2 atoms): 32 s on 8 vCPUs (Intel Xeon)."]}